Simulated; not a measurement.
{"material": "amorphous Ge₂₂Se₃₉Te₃₉", "nominal_atomic_percent": {"Ge": 22.0, "Se": 39.0, "Te": 39.0}, "how_its_cells_were_made": "A learned potential (a NEP) cooled 6 melts of about 100 atoms (starting temperature 1200 K) at 0.7 K/ps, under 0.3 GPa, and another, PET-MAD, annealed them. VASP, in r²SCAN+rVV10 without spin, then relaxed each glass's atoms and volume at 0 K. The melts were cooled under a load, which was chosen to bring six trial glasses near their measured densities. So fast a quench leaves more disorder than a real glass has, and the composition may really crystallise or unmix.", "cell": "Number 1 of 6. One cell's values scatter about the glass's.", "atoms_in_the_cell": {"Ge": 22, "Se": 39, "Te": 39}, "structure": {"method": "A learned potential's quench, last relaxed in r²SCAN+rVV10 by our DFT code.", "cubic_cell_side_angstrom": 14.918, "positions_angstrom": {"Ge": [[6.87, 9.83, 4.28], [4.43, 0.97, 11.45], [6.02, 6.22, 7.79], [4.33, 10.84, 6.55], [14.61, 2.76, 13.43], [10.66, 14.18, 12.72], [3.9, 12.63, 12.97], [6.44, 11.45, 1.0], [8.92, 7.23, 5.81], [6.3, 7.82, 0.76], [12.49, 6.5, 4.11], [3.58, 9.74, 0.08], [10.52, 11.18, 12.52], [3.82, 8.08, 9.0], [3.62, 0.67, 7.94], [5.07, 12.85, 9.56], [0.84, 8.87, 11.1], [3.12, 2.19, 4.71], [14.22, 12.77, 2.09], [12.41, 8.12, 12.33], [0.32, 4.75, 5.52], [1.09, 0.94, 1.55]], "Se": [[8.87, 12.66, 13.29], [4.23, 10.81, 2.05], [9.74, 6.87, 7.99], [2.92, 13.5, 8.78], [14.29, 1.37, 3.14], [1.85, 1.18, 6.43], [5.2, 2.16, 13.4], [2.63, 14.48, 12.22], [5.69, 9.29, 13.9], [10.28, 1.28, 5.67], [3.03, 7.86, 11.25], [13.02, 7.05, 1.84], [6.87, 6.05, 5.54], [2.11, 4.22, 4.02], [12.0, 12.39, 1.29], [2.7, 9.91, 7.99], [4.93, 8.94, 5.27], [9.78, 10.14, 10.47], [12.42, 12.59, 12.43], [1.64, 2.6, 14.85], [0.35, 13.97, 0.31], [0.22, 4.27, 7.85], [4.82, 11.22, 11.24], [13.8, 0.83, 12.23], [2.16, 11.15, 13.74], [3.63, 6.12, 7.64], [8.72, 9.61, 5.8], [10.14, 6.54, 3.88], [10.91, 9.27, 13.83], [13.1, 4.26, 4.6], [6.19, 11.88, 7.68], [14.66, 8.42, 13.21], [13.29, 7.98, 5.79], [0.38, 10.63, 2.33], [10.82, 0.78, 14.54], [14.72, 7.67, 9.41], [4.48, 6.72, 1.85], [6.19, 8.28, 8.98], [7.78, 8.75, 2.37]], "Te": [[14.61, 11.66, 8.2], [10.99, 11.12, 3.25], [12.44, 8.87, 9.84], [8.88, 2.66, 7.41], [14.88, 0.73, 9.95], [0.82, 10.89, 4.81], [7.52, 0.88, 2.41], [9.71, 2.3, 3.42], [9.1, 2.73, 11.55], [5.44, 2.89, 5.64], [10.09, 11.68, 8.4], [0.71, 11.47, 10.77], [4.56, 4.55, 12.77], [3.01, 12.56, 5.12], [13.54, 2.23, 8.05], [9.38, 13.01, 4.4], [6.55, 14.74, 10.49], [12.79, 3.27, 0.29], [14.62, 14.02, 4.33], [8.44, 1.58, 13.97], [2.52, 7.37, 0.32], [14.6, 5.2, 1.2], [6.88, 4.22, 9.21], [5.86, 3.07, 1.8], [6.68, 12.42, 3.77], [10.26, 0.46, 10.45], [5.42, 13.74, 14.7], [3.44, 2.58, 9.71], [8.13, 6.32, 14.63], [8.04, 4.76, 2.0], [0.38, 4.66, 11.85], [12.74, 4.53, 10.77], [12.36, 13.18, 8.69], [6.94, 5.45, 11.73], [10.86, 4.59, 7.87], [3.46, 0.57, 2.65], [11.27, 5.83, 12.67], [5.81, 0.35, 6.54], [0.79, 7.3, 5.42]]}}, "density": {"method": "The volume that VASP's r²SCAN+rVV10 gave after the learned potential's quench.", "known_error": "It was about 4% under the measured density in 32 chalcogenide glasses and films.", "g_per_cm3": 4.83}, "thermal_conductivity": {"method": "Calculated by the harmonic theory of Allen and Feldman, in r²SCAN+rVV10 without spin, by our plane-wave PAW DFT code. That relaxed the cell's atoms again at its volume, to 0.003 eV/Å, and found its force constants by perturbation theory, at 300 eV and Γ. They were interpolated to 4×4×4 wavevectors, with the long-ranged forces of the Born charges. A mode's diffusivity sums its couplings to the others by the heat flux, and we gave that sum's delta function a Gaussian's standard deviation of 0.33 meV, which is four spacings of the lower half of the modes. The modes have Bose–Einstein statistics, and the structure is frozen at every temperature. Anharmonicity, the long free paths of sound waves, any electrons' heat and a film's interfaces are left out.", "known_error": "It usually reads low, and it failed its check on changes. For about 35 chalcogenide glasses and films at room temperature, it gave a median of about 0.75 of the measured value, and 0.6 to 1.15 for eight in ten. Most bulk selenides read about 0.7, as did Ge₂Sb₂Te₅, the best-measured film, while one laboratory's films and two Te-rich glasses mostly read high. It followed the changes among bulk Ge–Ga–Se glasses, but among like tellurides it did worse than assuming none. Other temperatures are unchecked, and many such glasses soften or crystallise below 600 K.", "at_300_k_w_per_m_k": 0.111, "along_x_y_and_z_at_300_k_w_per_m_k": [0.0925, 0.123, 0.118], "by_temperature_w_per_m_k": {"100 K": 0.102, "150 K": 0.107, "200 K": 0.109, "250 K": 0.11, "300 K": 0.111, "400 K": 0.112, "500 K": 0.112, "600 K": 0.112}}, "dielectric_response": {"method": "Perturbation theory in r²SCAN+rVV10 by our DFT code, on one shifted k-point, with the ions' part from the harmonic modes at Γ. One soft mode can dominate that part in a cell.", "known_error": "These weren't checked against measurements, and defect levels in a quenched cell's gap can inflate them. In 99 chalcogenide cells the electronic constant was a median 6% above that of a method in VASP, and the static one 9%. In this cell, the program warned that the k-points may be too few for this response.", "electronic_dielectric_constant": 9.22, "static_dielectric_constant": 12.5, "mean_born_charges_e": {"Ge": 2.44, "Se": -1.36, "Te": -0.02}}, "run_times": ["r²SCAN+rVV10 relaxation, perturbation theory with a field and Allen–Feldman sums in our DFT code (100 atoms): 2,709 s on 16 vCPUs (AMD EPYC)."]}